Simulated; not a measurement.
{"step": "CH3CHCH* → CH3CCH* + H*", "face": "Mo(111)", "about": "Part of a network of reactions for the thermal atomic layer deposition of Mo on itself. The slab was cut from the crystal at rev-vdW-DF2's lattice (a = 3.149 Å), and is 9.7 Å thick, with its lowest 50% of atoms held. In rev-vdW-DF2 its surface energy is 8% above that of the lowest face that was tried, (110). In rev-vdW-DF2's tests of this slab with Cl, CO and an adatom, a finer k-mesh than the energies' moved an energy of adsorption by up to 0.03 eV (1.5%), a wider cell (where the site was the same) by 0.010 eV (0.6%), and more held layers by 0.06 eV (3.7%), where the percentages are of those energies' mean size.", "method": "Plane-wave PAW DFT in our DFT code. rev-vdW-DF2 made the structures and vibrations, from starts that learned potentials proposed, and r²SCAN+rVV10, optB88-vdW and RPBE are single points on those structures. optB88-vdW is close kin to rev-vdW-DF2, so their agreement shows little, and RPBE has no dispersion, so it binds large fragments too weakly. A star marks what is adsorbed. Each fragment is alone in its cell on a clean face, where a film that grows is crowded and rough. Energies are electronic, with no zero-point energy unless they say so. The slab is Mo84, with its lowest 42 atoms held, in a cell of 1.20 nm² by 27.5 Å, with a dipole correction. Its k-mesh is 2×2 shifted for structures and 3×3 shifted for energies, which are extrapolated from a Gaussian smearing of 0.2 eV. Each energy had a search for lower electronic states. rev-vdW-DF2's also tested for a magnet, and the other methods have spin only where it found one. Wavenumbers are with the slab held still, so by the reduced mass the stretch of a bond to one of its atoms is too low, by up to about half where that atom is much the lighter. Reactants and products are each at their lowest found, and apart, from runs that aren't among those timed here. Atoms count as bonded within 1.22 times the sum of their covalent radii plus 0.1 Å, and hollows of different stacking aren't told apart.", "search": "The learned potential PET-MAD began 18 scans and 40 guesses with the bonds half made, and refined the lowest, which it also tried at 24 other places. Another learned potential climbed from 32 copies of the lowest tops. DFT tried 3 of the lowest paths, and a lower one may exist. Moves between sites and conformers are taken to be faster than the step. One calculator jumped between all these structures, which is the likely cause of any warning on its trajectory's energy.", "known_errors": ["Against 15 barriers of small molecules on Ru, Rh, Ir and NiAl, derived from measurements (three are those of functionals that match molecular beams, one of them RPBE), the mean absolute error was 0.41 eV (46% of the mean size) in rev-vdW-DF2, 0.50 (55%) in r²SCAN+rVV10, 0.35 (39%) in optB88-vdW and 0.16 (18%) in RPBE. On average rev-vdW-DF2 put the 7 from the gas 0.56 eV (77%) too low, the 5 splittings on the surface 0.29 eV (31%) too low and the 3 recombinations 0.28 eV (22%) too high. In rev-vdW-DF2, 29 differences between them of over 0.2 eV (0.87 on average) were 58% off, and 86% had the right sign. So rev-vdW-DF2 missed our pass mark (0.2 eV and 25%, with differences under 50% off and 85% right in sign). RPBE met it. Trends between faces are barely tested. No measured case had a halogen, a precursor or a large ligand, or was on Mo or a silicide.", "A random 162 steps were searched again on PET-MAD alone, about three times as hard and from another seed. In rev-vdW-DF2 its top was over 0.1 eV lower (about 14% of a typical barrier) in 24, and that much higher in 11. Only 10 of the lower ones were converged saddles that lead to the products, and those were at most 0.5 eV lower.", "As a test of the program alone, VASP made r²SCAN+rVV10 single points on the same structures for 1099 steps of smaller fragments without spin. Its barriers differed from our DFT code's by a mean 0.004 eV (0.6% of their mean size), and by at most 0.03."], "outcome": "The top is a saddle that was converged on DFT's forces, with a negative curvature along its mode. DFT relaxations from its two sides gave the structures before and after it. Those could stop at 0.05 eV/Å, so either may be a shelf and no true minimum.", "top_above_the_reactants_eV": {"rev-vdW-DF2": 0.38, "r²SCAN+rVV10": 0.36, "optB88-vdW": 0.58, "RPBE": 0.7, "range": "0.34 eV, 67% of their mean size (0.22 eV without RPBE)"}, "reaction_energy_eV": {"rev-vdW-DF2": -0.67, "r²SCAN+rVV10": -0.77, "optB88-vdW": -0.5, "RPBE": -0.37, "range": "0.40 eV, 69% of their mean size (0.27 eV without RPBE)", "signs": "agree"}, "rates": {"about": "By transition-state theory, at kT/h over the highest in free energy of the top and the two sides, with no tunnelling, diffusion or count of equivalent paths. Where two fragments meet, a constant is per site, and is to be multiplied by both coverages. The adsorbate's atoms vibrate harmonically on a rigid slab, with imaginary modes and those under 50 cm⁻¹ raised to that, which understates the entropy of what is loosely bound.", "°C": [200, 300, 400], "forward": {"rev-vdW-DF2_zero_point_change_to_the_top_eV": -0.17, "rev-vdW-DF2_prefactor_over_the_top_at_300_°C_per_s": "1.1e+13", "log10_rate_constant_per_s": {"rev-vdW-DF2": [10.8, 11.2, 11.6], "r²SCAN+rVV10": [11.0, 11.4, 11.7], "optB88-vdW": [8.7, 9.5, 10.1], "RPBE": [7.3, 8.4, 9.1], "range": [3.7, 3.0, 2.6], "range_without_RPBE": [2.3, 1.9, 1.6]}}, "backward": {"rev-vdW-DF2_zero_point_change_to_the_top_eV": -0.02, "rev-vdW-DF2_prefactor_over_the_top_at_300_°C_per_s": "1.6e+13", "log10_rate_constant_per_s": {"rev-vdW-DF2": [2.2, 4.2, 5.6], "r²SCAN+rVV10": [1.4, 3.5, 4.9], "optB88-vdW": [1.9, 3.9, 5.3], "RPBE": [1.9, 3.9, 5.3], "range": [0.8, 0.7, 0.7], "range_without_RPBE": [0.8, 0.7, 0.7]}}}, "in_rev-vdW-DF2": {"apart": {"CH3CHCH*": "C to 2 Mo (×2); H to 1 Mo", "CH3CCH*": "C to 4 Mo (×2); C to 1 Mo", "H*": "H to 2 Mo"}, "along_the_path": {"before": {"eV_against_the_top_on_the_structures_mesh": -0.08, "parting_C3–H4_Å": 1.2, "bonded": "C to 4 Mo (×2); H to 2 Mo; C to 1 Mo"}, "top": {"eV_against_the_top_on_the_structures_mesh": 0.0, "parting_C3–H4_Å": 1.47, "bonded": "C to 4 Mo (×2); H to 2 Mo; C to 1 Mo"}, "after": {"eV_against_the_top_on_the_structures_mesh": -0.94, "parting_C3–H4_Å": 2.86, "bonded": "C to 4 Mo (×2); H to 3 Mo; C to 1 Mo"}}, "at_the_top": {"bonds_to_the_slab_Å": {"C1–Mo(s)": [2.23, 2.25, 2.26, 2.47], "C3–Mo(s)": [2.34, 2.36, 2.37, 2.52], "H4–Mo(s)": [1.94, 1.98], "C5–Mo(s)": [2.64]}, "own_bonds_Å": {"C1–H2": 1.13, "C1–C3": 1.48, "C3–C5": 1.54, "C5–H6": 1.11, "C5–H7": 1.1, "C5–H8": 1.11}, "bader_charge_e": -1.36, "bader_charges_e": {"C1": -0.71, "H2": -0.01, "C3": -0.47, "H4": -0.18, "C5": -0.05, "H6": 0.01, "H7": 0.04, "H8": 0.01}, "work_function_eV": {"clean": 4.27, "with_it": 3.89}, "d_band_centre_of_the_bonded_atoms_when_clean_eV": -0.16, "largest_move_of_a_slab_atom_Å": 0.11, "wavenumbers_cm-1": "755i 61 164 185 279 316 340 401 546 657 815 937 967 1006 1066 1083 1315 1320 1398 1423 2646 2842 2911 2944", "structure_Å": "C1 0.00 0.00 0.70; H2 -0.10 0.66 1.61; C3 1.17 -0.90 0.84; H4 0.87 -2.32 1.05; C5 1.96 -0.71 2.14; H6 2.77 -1.46 2.27; H7 1.29 -0.83 3.01; H8 2.39 0.31 2.20; Mo(s) 0.96 -0.06 -1.34; Mo(s) -1.70 0.40 -0.69; Mo(s) -0.77 -2.02 0.05; Mo(s) 0.12 2.37 0.02; Mo(s) 1.81 -2.60 -0.67; Mo(s) 3.52 -0.51 0.02"}}, "run_times": ["a search for a fragment's poses with the learned potential PET-MAD (92 atoms): 668 s on 16 vCPUs (Intel Xeon).", "a search for a step's saddles with the learned potential PET-MAD (92 atoms): 987 s on 16 vCPUs (Intel Xeon).", "rev-vdW-DF2 search for a saddle and its ends in our DFT code, with the learned potential PET-MAD choosing the steps, 2 runs (92 atoms): 1,068 to 2,545 s each on 16 vCPUs (Intel Xeon).", "rev-vdW-DF2 relaxation of a slab in our DFT code (84 atoms): 71 s on 16 vCPUs (Intel Xeon).", "rev-vdW-DF2 single point on a slab in our DFT code, with a search for lower electronic states, 3 runs (84 to 92 atoms): 73 to 653 s each on 16 vCPUs (AMD EPYC, Intel Xeon).", "r²SCAN+rVV10 single point on a slab in our DFT code, with a search for lower electronic states, 2 runs (84 to 92 atoms): 220 to 351 s each on 16 vCPUs (AMD EPYC).", "optB88-vdW single point on a slab in our DFT code, with a search for lower electronic states, 2 runs (84 to 92 atoms): 70 to 109 s each on 16 vCPUs (AMD EPYC, Intel Xeon).", "RPBE single point on a slab in our DFT code, with a search for lower electronic states, 2 runs (84 to 92 atoms): 80 to 188 s each on 16 vCPUs (AMD EPYC, Intel Xeon).", "searches for saddles and their ends with a learned potential, and not DFT (92 atoms): 19 s on one shared H100.", "rev-vdW-DF2 force constants of an adsorbate by finite differences in our DFT code, 2 runs (92 atoms): 770 to 2,260 s each on 16 vCPUs (AMD EPYC, Intel Xeon)."]}